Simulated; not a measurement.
{"formula": "Pr2Ni12As7", "space_group": "P-6", "property": "relaxed structure and formation energy", "method": {"name": "r²SCAN", "program": "our DFT code", "known_error": "On compounds of trivalent lanthanides with 4f in the core in our tests, it missed measured volumes by 1.5% and five formation enthalpies by 0.1 eV per atom on average. Its competing phases and elements may have used any of our builds. Put on one zero, their energies agreed within 0.13 meV per atom in nine of ten, but about one magnetic run in fifty ended in another state."}, "notes": ["A learned potential took the relaxation's first steps, and DFT finished it. No distortion of lower symmetry was looked for, except any that an order of spins or orbitals brings, so the crystal may be unstable against one.", "The hull is built from a list of measured and predicted phases of these elements, in the same method. Most of those were relaxed by a learned potential and then loosely by DFT, which in a few left the potential's cell as it was.", "The states at the Fermi level are averaged over about 0.1 eV.", "A label such as Pr1 counts that element's sites, in the structure's order.", "The formation energy is relative to double hcp Pr, ferromagnetic fcc Ni and black As (not its usual form).", "Our list of phases has no other structure of this formula, so none was compared.", "Pr is calculated as trivalent, with its 4f electrons held in the core, so their moment and levels are left out. Its PAW file is pslibrary's, regenerated with an added f projector that was set by agreement with VASP.", "Holding 4f in the core leaves false steps in formation energy from one lanthanide to the next. The energy above the hull mostly cancels these steps. A frozen 4f shell overstates the lanthanides' contraction."], "structure": {"cell": {"a": 9.342, "c": 3.889}, "sites": [["Pr", "1a", 0, 0, 0], ["Pr", "1d", "1/3", "2/3", 0.5], ["Ni", "3j", 0.1, 0.3913, 0], ["Ni", "3j", 0.3901, 0.2038, 0], ["Ni", "3k", 0.0399, 0.7558, 0.5], ["Ni", "3k", 0.5583, 0.1299, 0.5], ["As", "1e", "2/3", "1/3", 0], ["As", "3j", 0.0674, 0.6266, 0], ["As", "3k", 0.2679, 0.0341, 0.5]], "relaxed_in": "r²SCAN", "before_relaxation": {"source": "a calculated one from the Materials Project", "space_group": "P-6", "cell": {"a": 9.339, "c": 3.891}, "sites": [["Pr", "1a", 0, 0, 0], ["Pr", "1d", "1/3", "2/3", 0.5], ["Ni", "3j", 0.0999, 0.3918, 0], ["Ni", "3j", 0.3899, 0.2041, 0], ["Ni", "3k", 0.0397, 0.7554, 0.5], ["Ni", "3k", 0.5586, 0.1302, 0.5], ["As", "1e", "2/3", "1/3", 0], ["As", "3j", 0.0677, 0.6268, 0], ["As", "3k", 0.2677, 0.0341, 0.5]]}}, "values": {"formation_energy_eV_per_atom": -0.539, "energy_above_hull_meV_per_atom": 14, "band_gap_eV": 0.0, "states_at_fermi_level_per_eV_per_atom": 0.46, "unenhanced_sommerfeld_coefficient_mJ_per_K2_per_mol_of_atoms": 1.09, "density_g_per_cm3": 8.53, "volume_Å3_per_atom": 14.0, "magnetic_order_without_4f_moments": "none", "dimensions_of_bonding": 3, "is_polar": false, "nearest_neighbours_Å": {"Ni–As": 2.24, "Pr–As": 3.03}, "neighbours": {"Pr1": "6 As at 3.06 Å, 12 Ni (9 at 3.16 and 3 at 3.29 Å) and 2 Pr at 3.89 Å [PrAs₆ trigonal prism; 3 more As at 3.84 Å]", "Pr2": "6 As at 3.03 Å, 9 Ni (6 at 3.09 and 3 at 3.24 Å) and 2 Pr at 3.89 Å [PrAs₆ trigonal prism; 3 more As at 3.78 Å]", "Ni1": "4 As (2 at 2.36 and 2 at 2.38 Å), 5 Ni (1 at 2.51, 2 at 2.82 and 2 at 3.04 Å) and 3 Pr (2 at 3.09 and 1 at 3.29 Å) [NiAs₄ tetrahedron, angles 108 to 117°]", "Ni2": "4 As (1 at 2.24, 1 at 2.30 and 2 at 2.41 Å), 7 Ni at 2.51 to 2.80 Å and 1 Pr at 3.16 Å [NiAs₄ tetrahedron, angles 95 to 113°]", "Ni3": "4 As (2 at 2.37, 1 at 2.40 and 1 at 2.45 Å), 5 Ni (1 at 2.65, 2 at 2.69 and 2 at 2.82 Å) and 3 Pr (2 at 3.16 and 1 at 3.24 Å) [NiAs₄ tetrahedron, angles 107 to 115°]", "Ni4": "5 As (1 at 2.39, 2 at 2.55 and 2 at 2.68 Å) and 7 Ni at 2.65 to 2.85 Å", "As1": "9 Ni (3 at 2.24 and 6 at 2.55 Å)", "As2": "7 Ni (5 at 2.30 to 2.37 and 2 at 2.68 Å) and 2 Pr at 3.03 Å", "As3": "7 Ni at 2.38 to 2.45 Å and 2 Pr at 3.06 Å"}, "lowest_mixture_of_other_formulas": [{"formula": "PrNi5As3", "space_group": "Cmcm", "share_of_atoms": 0.857, "formation_energy_eV_per_atom": -0.603, "structure_is_from": "Alexandria"}, {"formula": "Ni12As5", "space_group": "I4/m", "share_of_atoms": 0.099, "formation_energy_eV_per_atom": -0.224, "structure_is_by_analogy": true}, {"formula": "Ni11As8", "space_group": "P4_12_12", "share_of_atoms": 0.044, "formation_energy_eV_per_atom": -0.309, "structure_is_from": "the Materials Project"}], "energy_above_that_mixture_meV_per_atom": 14}, "notes_on_the_results": {"notes": ["Through its 6 As, each Pr shares faces with 2 Pr, edges with 12 Ni, and corners with 18 Ni. Through their 4 As, Ni1 and Ni3 each share edges with 3 Pr and 5 Ni, and corners with 2 Pr and 14 Ni (Ni–As–Ni 106 to 150°). Through its 4 As, Ni2 shares edges with 1 Pr and 7 Ni, and corners with 4 Pr and 12 Ni (Ni–As–Ni 108 to 150°). Through its 5 As, Ni4 shares edges with 1 Pr and 11 Ni, and corners with 4 Pr and 12 Ni (Ni–As–Ni 106 to 142°).", "The relaxed crystal is itself among the listed phases, one from the Materials Project, and the Materials Project or the COD lists a sample in its space group.", "No lower state came from starting with parallel or opposed spins."]}, "run_times": {"relaxation_and_ground_state": ["The learned potential PET-OMat, first guess at the structure, which DFT may not use (21 atoms): 9 s on 4 vCPUs (AMD EPYC).", "Our DFT code, r²SCAN single point, 3 runs (21 atoms): from 23 s (144 k-points, light settings) to 45 s (54 k-points, spin-polarised) on 4 vCPUs (AMD EPYC), summing to 94 s.", "Our DFT code, r²SCAN single point, 12 runs: from 13 s (21 atoms, 144 k-points, spin-polarised, light settings) to 71 s (42 atoms, 80 k-points, spin-polarised, light settings) on 16 vCPUs, summing to 5.9 min.", "Our DFT code, r²SCAN relaxation (21 atoms, 160 k-points, 5 steps): 22 s on 16 vCPUs (AMD EPYC).", "Our DFT code, r²SCAN single point with band energies (21 atoms, 250 k-points, bands at 113 k-points): 45 s on 16 vCPUs (Intel Xeon).", "Together these used 2.0 vCPU-hours."]}}